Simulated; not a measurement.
{"formula": "Sc3ZrC2Te2", "space_group": "P3m1", "property": "electric field gradients and quadrupole couplings", "method": {"name": "r²SCAN", "program": "dft", "known_error": "In our tests on 74 crystals, 83 quadrupole couplings of various elements lay typically 10% from the measured ones, and within 25% four times in five, though small ones can be far off."}, "notes": ["The gradients are for atoms at rest. Vzz is the tensor's principal value of largest size. A coupling is the size of eQVzz/h, for the isotope's tabulated quadrupole moment Q (Stone, IAEA, INDC(NDS)-0833, 2021). A site's number counts its element's sites in the structure's order.", "Spin–orbit coupling is left out, which can move the gradients at and beside Te. In our tests it moved some heavy elements' by next to nothing, and Bi's in Bi₂Se₃ by over half."], "values": {"sites": {"Sc1": {"Vzz_1e21_V_per_m2": 0.47, "asymmetry": 0.0, "Vzz_axis": "along c", "isotope": "45Sc", "quadrupole_coupling_size_MHz": 2.5, "highest_NQR_line_MHz": 0.536}, "Sc2": {"Vzz_1e21_V_per_m2": 0.7, "asymmetry": 0.0, "Vzz_axis": "along c", "isotope": "45Sc", "quadrupole_coupling_size_MHz": 3.72, "highest_NQR_line_MHz": 0.798}, "Sc3": {"Vzz_1e21_V_per_m2": 1.55, "asymmetry": 0.0, "Vzz_axis": "along c", "isotope": "45Sc", "quadrupole_coupling_size_MHz": 8.23, "highest_NQR_line_MHz": 1.76}, "Zr": {"Vzz_1e21_V_per_m2": 2.37, "asymmetry": 0.0, "isotope": "91Zr", "quadrupole_coupling_size_MHz": 10.1, "highest_NQR_line_MHz": 3.02}, "C1": {"Vzz_1e21_V_per_m2": 0.39, "asymmetry": 0.0}, "C2": {"Vzz_1e21_V_per_m2": 0.32, "asymmetry": 0.0}, "Te1": {"Vzz_1e21_V_per_m2": 7.56, "asymmetry": 0.0}, "Te2": {"Vzz_1e21_V_per_m2": 6.97, "asymmetry": 0.0}}}, "structure": {"cell": {"a": 3.58, "c": 13.166}, "sites": [["Sc", "1a", 0, 0, 0], ["Sc", "1a", 0, 0, 0.3169], ["Sc", "1b", "1/3", "2/3", 0.4955], ["Zr", "1b", "1/3", "2/3", 0.8187], ["C", "1c", "2/3", "1/3", 0.4083], ["C", "1c", "2/3", "1/3", 0.9057], ["Te", "1a", 0, 0, 0.6588], ["Te", "1b", "1/3", "2/3", 0.158]], "relaxed_in": "r²SCAN", "starting_structure": "a calculated one from the Open Quantum Materials Database"}, "ground_state": {"method": "r²SCAN", "program": "dft", "energy_above_hull_meV_per_atom": 82, "magnetic_order": "none"}, "notes_on_the_results": {"notes": ["At Zr, C1, C2, Te1 and Te2, a coarser mesh of k-points may change the gradient by up to a quarter, or by 0.04 × 10²¹ V/m² where it is small."]}, "run_times": {"this_property": ["r²SCAN single point with electric field gradients, 2 runs (8 atoms): 12 s (1,500 k-points) and 21 s (3,549 k-points) on 16 vCPUs (AMD EPYC)."]}}